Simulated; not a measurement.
{"material": "amorphous Ga₀.₉Dy₀.₁O₁.₅ on SiGe₃", "family": "amorphous insulators on silicon, germanium and other cubic channels", "design": {"channel": "SiGe3", "host": "Ga", "guest": "Dy", "share": 0.1, "nitrogen": 0}, "what": "one periodic stack of amorphous Ga₀.₉Dy₀.₁O₁.₅ and SiGe₃(001), with two interfaces", "formula": "Dy6Ga52Ge64O103Si24", "method": "A stack is periodic, with two abrupt interfaces on SiGe₃(001), and has no native oxide, interlayer, hydrogen or fixed charge. The insulator has just enough extra anions to take the electrons of the faces' cut bonds. The channel is an unstrained, ordered cell of eight atoms, and not a random alloy. The insulator was melted and quenched between the faces by the learned potential PET-MAD, with every mass set to 25 u, under restraints that keep the channel whole, its back bonds free of anions, the anions apart and the film unpolarised. Then r²SCAN relaxed it for up to about eight steps at one k-point, with the channel's inner planes held, and lined up the two sides by the potentials at their atoms. The insulator's edges are medians over 6 cells of the glass alone, which PET-MAD quenched and r²SCAN relaxed. They are from PBE0 with 1/ε∞ of exact exchange, in one snapshot of PET-MAD's zero-point and 300 K vibrations. The channel's edges are HSE06's at r²SCAN's lattice, with the valence edge raised as spin–orbit coupling raises r²SCAN's. The code is our DFT code, but for the channel's lattice and spin–orbit shift and the glass's ε∞, which are VASP's.", "check_against_measurements": {"summary": "This method failed its check, against internal photoemission from one group on 12 channels and photoemission from seven groups on silicon. Between channels, a change in the insulator's conduction edge over the channel's valence edge was 0.68 eV off (root mean square), where 0.5 was allowed and predicting no change gives 0.70. A change of insulator was 0.69 eV off for electrons, against 0.64, and 0.87 for holes, against 0.92. Without silica, both were about twice as far off as predicting no change. Against internal photoemission, the conduction edges of insulators other than silica lay 0.5 eV too low on silicon, on average, and 0.5 eV too high on germanium. Barriers for holes were 0.7 eV too high on average, and Al₂O₃'s and HfO₂'s on silicon 0.9 to 2.3 eV too high. Nine of the alloy channels weren't compared, SiGe among them. The channel's gap, which the barrier for electrons subtracts, is unchecked, as are the density, the permittivity and the bonds.", "properties": {}}, "known_limit": "Where our DFT code holds a lanthanide's 4f shell in the core, it uses pslibrary's PAW files with an added f projector. That projector was set by agreement with VASP, so a repeat in VASP isn't wholly independent.", "caveats": ["The potential feels no long-range field, and it sets where the ions near the interface end up, and so the interface's dipole. Melting eight pairs again in r²SCAN moved their mean barriers by up to 0.7 eV, and the standard errors leave that out.", "A stack has a gap if r²SCAN gives it over 0.3 eV at its one k-point. The others are averaged in, and the mean is unsound if they are the majority.", "The learned potential treated Dy as Y. DFT has Dy with its 4f shell in the core, so the edges leave out any 4f levels.", "By our own rule, a cell is partly crystallised if its cations' strongest Bragg peak is over half a perfect crystal's. Glassy ones have 0.15 to 0.4 of it, and some lie between.", "The hybrid's gaps of these glasses can miss those of real films by about 2 eV either way. Silica's is 9.9 eV against a measured 8.9 (Afanas'ev and Stesmans, 2000)."], "this_stack": {"electron_barrier_ev": 0.093, "hole_barrier_ev": 3.977, "r2scan_gap_at_one_k_point_ev": 0.738}, "mean_of_all_stacks": {"electron_barrier_ev": 0.419, "hole_barrier_ev": 3.65, "percent_with_a_gap": 100.0}, "partly_crystallised": false, "strongest_bragg_peak_of_the_cations": 0.196, "mean_atom_of_the_channel_faces": {"bonds_to_insulator_anions": 2.062, "bonds_to_insulator_cations": 0.0, "bonds_along_the_face": 0.0, "share_with_under_four_bonds": 0.0}, "largest_force_left_ev_angstrom": 0.042, "quench_ps": 14.4, "structure_from_learned_potential": {"lattice_angstrom": [[11.229, 0.0, 0.0], [0.0, 11.229, 0.0], [0.0, 0.0, 33.202]], "sites_fractional": [["Ge", 0.0136, 0.0125, 0.414], ["Ge", 0.2396, 0.2086, 0.4211], ["Ge", 0.0011, 0.4578, 0.4306], ["Ge", 0.2766, 0.7811, 0.4161], ["Ge", 0.4942, 0.98, 0.411], ["Ge", 0.7578, 0.2771, 0.4259], ["Ge", 0.5264, 0.522, 0.4174], ["Ge", 0.7468, 0.7358, 0.4257], ["Ge", 0.3758, 0.1187, 0.374], ["Ge", 0.3757, 0.6249, 0.3779], ["Ge", 0.8644, 0.1302, 0.381], ["Ge", 0.8905, 0.6144, 0.3872], ["Si", 0.1341, 0.3633, 0.3823], ["Si", 0.1288, 0.8777, 0.3751], ["Si", 0.6352, 0.3828, 0.3773], ["Si", 0.6379, 0.8641, 0.3775], ["Si", 0.2492, 0.9984, 0.335], ["Si", 0.2473, 0.4958, 0.34], ["Si", 0.7495, 0.9995, 0.3387], ["Si", 0.7592, 0.5056, 0.339], ["Ge", 0.9993, 0.2521, 0.3394], ["Ge", 0.0002, 0.7454, 0.3399], ["Ge", 0.5052, 0.2552, 0.3384], ["Ge", 0.504, 0.7489, 0.3368], ["Ge", 0.1264, 0.1236, 0.2959], ["Ge", 0.3736, 0.3764, 0.2959], ["Ge", 0.1264, 0.6236, 0.2959], ["Ge", 0.3736, 0.8764, 0.2959], ["Ge", 0.6264, 0.1236, 0.2959], ["Ge", 0.8736, 0.3764, 0.2959], ["Ge", 0.6264, 0.6236, 0.2959], ["Ge", 0.8736, 0.8764, 0.2959], ["Ge", 0.0014, 0.9986, 0.2527], ["Ge", 0.2486, 0.2514, 0.2527], ["Ge", 0.0014, 0.4986, 0.2527], ["Ge", 0.2486, 0.7514, 0.2527], ["Ge", 0.5014, 0.9986, 0.2527], ["Ge", 0.7486, 0.2514, 0.2527], ["Ge", 0.5014, 0.4986, 0.2527], ["Ge", 0.7486, 0.7514, 0.2527], ["Ge", 0.3736, 0.1236, 0.2104], ["Ge", 0.3736, 0.6236, 0.2104], ["Ge", 0.8736, 0.1236, 0.2104], ["Ge", 0.8736, 0.6236, 0.2104], ["Si", 0.1264, 0.3764, 0.2104], ["Si", 0.1264, 0.8764, 0.2104], ["Si", 0.6264, 0.3764, 0.2104], ["Si", 0.6264, 0.8764, 0.2104], ["Si", 0.2486, 0.9986, 0.1691], ["Si", 0.2486, 0.4986, 0.1691], ["Si", 0.7486, 0.9986, 0.1691], ["Si", 0.7486, 0.4986, 0.1691], ["Ge", 0.0014, 0.2514, 0.1691], ["Ge", 0.0014, 0.7514, 0.1691], ["Ge", 0.5014, 0.2514, 0.1691], ["Ge", 0.5014, 0.7514, 0.1691], ["Ge", 0.1264, 0.1236, 0.1268], ["Ge", 0.3736, 0.3764, 0.1268], ["Ge", 0.1264, 0.6236, 0.1268], ["Ge", 0.3736, 0.8764, 0.1268], ["Ge", 0.6264, 0.1236, 0.1268], ["Ge", 0.8736, 0.3764, 0.1268], ["Ge", 0.6264, 0.6236, 0.1268], ["Ge", 0.8736, 0.8764, 0.1268], ["Ge", 0.0106, 0.9929, 0.0813], ["Ge", 0.2447, 0.2557, 0.08], ["Ge", 0.9996, 0.5023, 0.0803], ["Ge", 0.2458, 0.7504, 0.0821], ["Ge", 0.4986, 0.0063, 0.0827], ["Ge", 0.7451, 0.2565, 0.0815], ["Ge", 0.5006, 0.4991, 0.083], ["Ge", 0.7491, 0.7556, 0.0839], ["Ge", 0.3641, 0.1162, 0.0368], ["Ge", 0.3567, 0.6079, 0.042], ["Ge", 0.876, 0.1224, 0.0448], ["Ge", 0.863, 0.6276, 0.0389], ["Si", 0.133, 0.394, 0.035], ["Si", 0.1356, 0.8699, 0.0329], ["Si", 0.6309, 0.393, 0.0363], ["Si", 0.6338, 0.8897, 0.0428], ["Si", 0.2984, 0.9501, 0.9896], ["Si", 0.2669, 0.4875, 0.9793], ["Si", 0.7812, 0.9864, 0.999], ["Si", 0.7065, 0.56, 0.9925], ["Ge", 0.9915, 0.2591, 0.0041], ["Ge", 0.976, 0.7607, 0.9936], ["Ge", 0.4796, 0.273, 0.0015], ["Ge", 0.498, 0.7493, 0.014], ["O", 0.5342, 0.8942, 0.812], ["O", 0.4969, 0.0493, 0.5222], ["O", 0.4122, 0.8591, 0.9853], ["O", 0.1071, 0.6613, 0.5493], ["O", 0.0283, 0.5225, 0.6966], ["Ga", 0.0375, 0.9199, 0.703], ["O", 0.6695, 0.2713, 0.4722], ["O", 0.878, 0.3398, 0.9788], ["Ga", 0.6583, 0.6954, 0.5128], ["O", 0.4602, 0.4842, 0.9087], ["O", 0.7784, 0.7672, 0.4792], ["O", 0.8659, 0.841, 0.6238], ["O", 0.3797, 0.3905, 0.982], ["Ga", 0.9624, 0.2054, 0.6728], ["Ga", 0.3629, 0.9239, 0.9026], ["Ga", 0.1635, 0.4412, 0.6719], ["O", 0.3826, 0.8868, 0.4344], ["Ga", 0.3774, 0.444, 0.5435], ["O", 0.0627, 0.8222, 0.8372], ["Ga", 0.5704, 0.0552, 0.6222], ["O", 0.3006, 0.9626, 0.8499], ["O", 0.5933, 0.063, 0.44], ["Ga", 0.8635, 0.1618, 0.8467], ["O", 0.6582, 0.026, 0.7429], ["Ga", 0.379, 0.3393, 0.9225], ["O", 0.5078, 0.0087, 0.888], ["Ga", 0.7883, 0.1259, 0.5613], ["O", 0.4328, 0.006, 0.7347], ["O", 0.515, 0.2136, 0.6209], ["O", 0.6937, 0.3346, 0.9096], ["O", 0.9673, 0.5724, 0.8277], ["Ga", 0.071, 0.06, 0.5488], ["Ga", 0.6598, 0.6213, 0.7498], ["O", 0.5043, 0.3258, 0.5349], ["O", 0.641, 0.8091, 0.5562], ["O", 0.3095, 0.5691, 0.5176], ["O", 0.475, 0.1475, 0.8015], ["O", 0.2134, 0.4056, 0.938], ["Ga", 0.8035, 0.5956, 0.8214], ["Dy", 0.4934, 0.7975, 0.6689], ["O", 0.7772, 0.4981, 0.7752], ["Ga", 0.8529, 0.3972, 0.6018], ["O", 0.9939, 0.9548, 0.9134], ["O", 0.9407, 0.0249, 0.8329], ["O", 0.4672, 0.4742, 0.5891], ["O", 0.0903, 0.4532, 0.4789], ["Ga", 0.2091, 0.7373, 0.6492], ["O", 0.4299, 0.7744, 0.8992], ["Ga", 0.3588, 0.6253, 0.9014], ["Ga", 0.2578, 0.2897, 0.8354], ["Ga", 0.1149, 0.6707, 0.8328], ["O", 0.8248, 0.766, 0.8764], ["O", 0.1213, 0.3711, 0.8571], ["Dy", 0.6349, 0.1418, 0.915], ["Ga", 0.3865, 0.5183, 0.6344], ["O", 0.8766, 0.8791, 0.7088], ["O", 0.0807, 0.7718, 0.6816], ["O", 0.0426, 0.0408, 0.6629], ["O", 0.6971, 0.1469, 0.85], ["Ga", 0.2198, 0.5039, 0.7689], ["O", 0.2807, 0.48, 0.717], ["O", 0.5736, 0.3937, 0.8366], ["O", 0.9373, 0.0728, 0.5805], ["O", 0.9018, 0.5663, 0.6156], ["O", 0.1624, 0.5656, 0.6299], ["O", 0.0558, 0.9031, 0.5257], ["Ga", 0.4481, 0.0192, 0.8352], ["O", 0.4566, 0.2662, 0.7107], ["Ga", 0.3885, 0.2412, 0.659], ["O", 0.4516, 0.949, 0.6015], ["O", 0.5659, 0.7622, 0.7291], ["O", 0.6954, 0.4365, 0.6212], ["Ga", 0.0466, 0.5576, 0.5892], ["Ga", 0.5565, 0.899, 0.7583], ["O", 0.3644, 0.2612, 0.8752], ["Ga", 0.0943, 0.3445, 0.5267], ["O", 0.5185, 0.7729, 0.4969], ["O", 0.1891, 0.1724, 0.8081], ["O", 0.6999, 0.7037, 0.7974], ["O", 0.5079, 0.506, 0.6739], ["O", 0.3099, 0.0988, 0.6602], ["O", 0.247, 0.7111, 0.4637], ["O", 0.1542, 0.9747, 0.7386], ["O", 0.1987, 0.6043, 0.8773], ["O", 0.4635, 0.6229, 0.8438], ["O", 0.7616, 0.54, 0.9475], ["O", 0.1258, 0.1049, 0.4351], ["Ga", 0.0062, 0.3878, 0.7264], ["O", 0.8233, 0.0991, 0.6652], ["Ga", 0.8609, 0.6366, 0.9135], ["Ga", 0.7134, 0.8369, 0.605], ["Dy", 0.1382, 0.9975, 0.8105], ["O", 0.6687, 0.5367, 0.5216], ["O", 0.0819, 0.4112, 0.7739], ["Dy", 0.5975, 0.7553, 0.8559], ["O", 0.926, 0.9327, 0.4478], ["O", 0.6431, 0.263, 0.7668], ["O", 0.2729, 0.9843, 0.9431], ["O", 0.9481, 0.2998, 0.6295], ["O", 0.3043, 0.3764, 0.6451], ["O", 0.1982, 0.6509, 0.787], ["Ga", 0.2867, 0.9788, 0.618], ["Ga", 0.9519, 0.0919, 0.9339], ["O", 0.4825, 0.459, 0.463], ["O", 0.5229, 0.5187, 0.7589], ["O", 0.6364, 0.7115, 0.6335], ["O", 0.7643, 0.0611, 0.9564], ["Ga", 0.9504, 0.8237, 0.4867], ["O", 0.3075, 0.8783, 0.6704], ["Ga", 0.6275, 0.1031, 0.4912], ["O", 0.9482, 0.4839, 0.9031], ["O", 0.0983, 0.1859, 0.516], ["Ga", 0.7536, 0.9875, 0.6992], ["O", 0.3272, 0.4111, 0.7999], ["O", 0.8949, 0.2112, 0.8995], ["Ga", 0.5905, 0.3444, 0.5886], ["O", 0.8785, 0.2997, 0.814], ["O", 0.8659, 0.8763, 0.9866], ["Ga", 0.6567, 0.5584, 0.6547], ["O", 0.621, 0.9515, 0.6635], ["O", 0.3609, 0.6758, 0.6406], ["Ga", 0.849, 0.3652, 0.9264], ["Ga", 0.4922, 0.8945, 0.5446], ["Ga", 0.2889, 0.0011, 0.7077], ["O", 0.9931, 0.427, 0.5596], ["O", 0.2935, 0.6097, 0.9547], ["Ga", 0.1358, 0.6086, 0.4954], ["Dy", 0.9131, 0.6725, 0.6733], ["Ga", 0.6118, 0.4589, 0.8878], ["O", 0.1015, 0.2929, 0.6925], ["O", 0.7427, 0.598, 0.7003], ["O", 0.7722, 0.0735, 0.5107], ["O", 0.1792, 0.8485, 0.6076], ["O", 0.0541, 0.1611, 0.9681], ["O", 0.7434, 0.2827, 0.5706], ["Ga", 0.1148, 0.4773, 0.9006], ["O", 0.2516, 0.3433, 0.5464], ["O", 0.3191, 0.2278, 0.465], ["Ga", 0.3727, 0.7103, 0.5007], ["O", 0.8798, 0.3655, 0.4444], ["O", 0.3287, 0.83, 0.5369], ["O", 0.8766, 0.2915, 0.723], ["Ga", 0.786, 0.3376, 0.7662], ["O", 0.9837, 0.6963, 0.9452], ["Ga", 0.4646, 0.4953, 0.8118], ["Ga", 0.5984, 0.242, 0.8208], ["Ga", 0.4423, 0.4345, 0.7199], ["Ga", 0.6031, 0.4083, 0.4969], ["Ga", 0.53, 0.1475, 0.7458], ["Ga", 0.9137, 0.9973, 0.6298], ["Ga", 0.1712, 0.8148, 0.5542], ["Dy", 0.328, 0.1711, 0.525], ["O", 0.6326, 0.6285, 0.436], ["O", 0.4915, 0.2299, 0.9486], ["O", 0.0112, 0.6838, 0.4706], ["O", 0.7173, 0.5754, 0.8703], ["O", 0.6005, 0.6576, 0.9837], ["O", 0.701, 0.0158, 0.5926], ["Ga", 0.9408, 0.8835, 0.869], ["O", 0.2265, 0.0563, 0.5712], ["Ga", 0.0016, 0.4084, 0.8224]]}, "structure_after_r2scan": {"lattice_angstrom": [[11.229, 0.0, 0.0], [0.0, 11.229, 0.0], [0.0, 0.0, 33.202]], "sites_fractional": [["Ge", 0.012, 0.0146, 0.4166], ["Ge", 0.2365, 0.2079, 0.4228], ["Ge", 0.9944, 0.4543, 0.4313], ["Ge", 0.2695, 0.7822, 0.4165], ["Ge", 0.4871, 0.9753, 0.4127], ["Ge", 0.7543, 0.2774, 0.4271], ["Ge", 0.5216, 0.5233, 0.4197], ["Ge", 0.7403, 0.7334, 0.4261], ["Ge", 0.3732, 0.1179, 0.3758], ["Ge", 0.372, 0.6256, 0.3796], ["Ge", 0.8616, 0.1287, 0.3829], ["Ge", 0.8874, 0.6143, 0.3884], ["Si", 0.132, 0.3627, 0.3841], ["Si", 0.1239, 0.8806, 0.3762], ["Si", 0.6311, 0.3846, 0.3792], ["Si", 0.6332, 0.8644, 0.3787], ["Si", 0.2486, 0.9983, 0.3353], ["Si", 0.2458, 0.4949, 0.3402], ["Si", 0.7478, 0.9986, 0.3391], ["Si", 0.7568, 0.5041, 0.3393], ["Ge", 0.9973, 0.2512, 0.3401], ["Ge", 0.9991, 0.745, 0.3399], ["Ge", 0.5035, 0.2538, 0.3388], ["Ge", 0.5024, 0.7474, 0.3372], ["Ge", 0.1264, 0.1236, 0.2959], ["Ge", 0.3736, 0.3764, 0.2959], ["Ge", 0.1264, 0.6236, 0.2959], ["Ge", 0.3736, 0.8764, 0.2959], ["Ge", 0.6264, 0.1236, 0.2959], ["Ge", 0.8736, 0.3764, 0.2959], ["Ge", 0.6264, 0.6236, 0.2959], ["Ge", 0.8736, 0.8764, 0.2959], ["Ge", 0.0014, 0.9986, 0.2527], ["Ge", 0.2486, 0.2514, 0.2527], ["Ge", 0.0014, 0.4986, 0.2527], ["Ge", 0.2486, 0.7514, 0.2527], ["Ge", 0.5014, 0.9986, 0.2527], ["Ge", 0.7486, 0.2514, 0.2527], ["Ge", 0.5014, 0.4986, 0.2527], ["Ge", 0.7486, 0.7514, 0.2527], ["Ge", 0.3736, 0.1236, 0.2104], ["Ge", 0.3736, 0.6236, 0.2104], ["Ge", 0.8736, 0.1236, 0.2104], ["Ge", 0.8736, 0.6236, 0.2104], ["Si", 0.1264, 0.3764, 0.2104], ["Si", 0.1264, 0.8764, 0.2104], ["Si", 0.6264, 0.3764, 0.2104], ["Si", 0.6264, 0.8764, 0.2104], ["Si", 0.2486, 0.9986, 0.1691], ["Si", 0.2486, 0.4986, 0.1691], ["Si", 0.7486, 0.9986, 0.1691], ["Si", 0.7486, 0.4986, 0.1691], ["Ge", 0.0014, 0.2514, 0.1691], ["Ge", 0.0014, 0.7514, 0.1691], ["Ge", 0.5014, 0.2514, 0.1691], ["Ge", 0.5014, 0.7514, 0.1691], ["Ge", 0.1264, 0.1236, 0.1268], ["Ge", 0.3736, 0.3764, 0.1268], ["Ge", 0.1264, 0.6236, 0.1268], ["Ge", 0.3736, 0.8764, 0.1268], ["Ge", 0.6264, 0.1236, 0.1268], ["Ge", 0.8736, 0.3764, 0.1268], ["Ge", 0.6264, 0.6236, 0.1268], ["Ge", 0.8736, 0.8764, 0.1268], ["Ge", 0.0084, 0.9939, 0.0829], ["Ge", 0.2431, 0.255, 0.0807], ["Ge", 0.9983, 0.5005, 0.0814], ["Ge", 0.2461, 0.7491, 0.0831], ["Ge", 0.4965, 0.0071, 0.0841], ["Ge", 0.7431, 0.2575, 0.0829], ["Ge", 0.499, 0.4991, 0.0835], ["Ge", 0.7478, 0.7558, 0.0853], ["Ge", 0.3619, 0.115, 0.0379], ["Ge", 0.3546, 0.6063, 0.0423], ["Ge", 0.8706, 0.1207, 0.047], ["Ge", 0.861, 0.6256, 0.0413], ["Si", 0.1256, 0.3879, 0.0355], ["Si", 0.1329, 0.8709, 0.0357], ["Si", 0.6283, 0.3908, 0.0367], ["Si", 0.6286, 0.888, 0.045], ["Si", 0.2927, 0.9491, 0.9934], ["Si", 0.2574, 0.4833, 0.9842], ["Si", 0.7742, 0.9836, 0.0032], ["Si", 0.7051, 0.5578, 0.9961], ["Ge", 0.9843, 0.2525, 0.0054], ["Ge", 0.974, 0.7623, 0.9993], ["Ge", 0.4753, 0.2718, 0.0038], ["Ge", 0.4953, 0.7481, 0.017], ["O", 0.5098, 0.8904, 0.8139], ["O", 0.4875, 0.0491, 0.5274], ["O", 0.4053, 0.8577, 0.9891], ["O", 0.1028, 0.6548, 0.5521], ["O", 0.0167, 0.5189, 0.6992], ["Ga", 0.0226, 0.9174, 0.7045], ["O", 0.6668, 0.2682, 0.4745], ["O", 0.8669, 0.3323, 0.9813], ["Ga", 0.6484, 0.6911, 0.5101], ["O", 0.4423, 0.4816, 0.9116], ["O", 0.771, 0.7696, 0.4798], ["O", 0.8558, 0.8353, 0.6269], ["O", 0.3709, 0.3857, 0.9852], ["Ga", 0.9527, 0.2007, 0.674], ["Ga", 0.3475, 0.9232, 0.9055], ["Ga", 0.1506, 0.4352, 0.6744], ["O", 0.3744, 0.8853, 0.4375], ["Ga", 0.3711, 0.4439, 0.5426], ["O", 0.0596, 0.8175, 0.8394], ["Ga", 0.5603, 0.0515, 0.6249], ["O", 0.284, 0.9635, 0.8534], ["O", 0.5796, 0.0591, 0.4439], ["Ga", 0.8503, 0.1572, 0.8488], ["O", 0.6434, 0.0254, 0.7481], ["Ga", 0.3651, 0.3346, 0.9258], ["O", 0.494, 0.0057, 0.8909], ["Ga", 0.7764, 0.1207, 0.5643], ["O", 0.4155, 0.0057, 0.739], ["O", 0.5056, 0.211, 0.6233], ["O", 0.6787, 0.336, 0.9129], ["O", 0.9546, 0.568, 0.8306], ["Ga", 0.0604, 0.0554, 0.5521], ["Ga", 0.6494, 0.6193, 0.7539], ["O", 0.4985, 0.325, 0.5368], ["O", 0.6324, 0.8018, 0.557], ["O", 0.3031, 0.5706, 0.5179], ["O", 0.4605, 0.1462, 0.8048], ["O", 0.2028, 0.3984, 0.9418], ["Ga", 0.7909, 0.6102, 0.8289], ["Dy", 0.4832, 0.7998, 0.6712], ["O", 0.7595, 0.5024, 0.7819], ["Ga", 0.8414, 0.3952, 0.6032], ["O", 0.964, 0.9451, 0.9162], ["O", 0.9309, 0.0208, 0.8352], ["O", 0.4522, 0.4715, 0.5909], ["O", 0.0827, 0.4511, 0.481], ["Ga", 0.1979, 0.734, 0.6529], ["O", 0.4077, 0.7702, 0.9018], ["Ga", 0.338, 0.6205, 0.9049], ["Ga", 0.2438, 0.2833, 0.8379], ["Ga", 0.102, 0.6625, 0.835], ["O", 0.8362, 0.7403, 0.876], ["O", 0.1058, 0.363, 0.8595], ["Dy", 0.6262, 0.1394, 0.9175], ["Ga", 0.3719, 0.5143, 0.636], ["O", 0.8617, 0.8824, 0.7126], ["O", 0.0662, 0.7685, 0.6843], ["O", 0.0277, 0.0371, 0.6644], ["O", 0.6837, 0.1421, 0.8524], ["Ga", 0.205, 0.4957, 0.7708], ["O", 0.2679, 0.4742, 0.7194], ["O", 0.5521, 0.3871, 0.8402], ["O", 0.9263, 0.0734, 0.5841], ["O", 0.8936, 0.5642, 0.6176], ["O", 0.1514, 0.5602, 0.6329], ["O", 0.0439, 0.8981, 0.5309], ["Ga", 0.4318, 0.0183, 0.8382], ["O", 0.4442, 0.2631, 0.7132], ["Ga", 0.3791, 0.2372, 0.661], ["O", 0.4437, 0.9416, 0.6053], ["O", 0.5532, 0.7608, 0.7315], ["O", 0.6839, 0.4389, 0.6221], ["Ga", 0.0383, 0.5525, 0.5909], ["Ga", 0.5398, 0.8972, 0.7607], ["O", 0.3467, 0.2557, 0.8788], ["Ga", 0.0864, 0.3432, 0.5275], ["O", 0.5084, 0.7742, 0.4986], ["O", 0.1765, 0.1673, 0.81], ["O", 0.6851, 0.7093, 0.8007], ["O", 0.4965, 0.4981, 0.6752], ["O", 0.2984, 0.0958, 0.6627], ["O", 0.234, 0.7142, 0.4648], ["O", 0.1393, 0.9723, 0.7405], ["O", 0.1815, 0.5973, 0.8805], ["O", 0.4339, 0.6178, 0.8445], ["O", 0.7618, 0.539, 0.9509], ["O", 0.1227, 0.1063, 0.4387], ["Ga", 0.9891, 0.3844, 0.7284], ["O", 0.8111, 0.0993, 0.6691], ["Ga", 0.8685, 0.633, 0.9196], ["Ga", 0.7083, 0.825, 0.6042], ["Dy", 0.1266, 0.9927, 0.8112], ["O", 0.6583, 0.5348, 0.5241], ["O", 0.0656, 0.4065, 0.7761], ["Dy", 0.5636, 0.7478, 0.8569], ["O", 0.9278, 0.9421, 0.4533], ["O", 0.6284, 0.2629, 0.77], ["O", 0.2618, 0.9821, 0.9472], ["O", 0.9346, 0.3067, 0.6347], ["O", 0.2923, 0.3712, 0.6483], ["O", 0.1856, 0.6423, 0.7895], ["Ga", 0.278, 0.974, 0.6203], ["Ga", 0.9312, 0.0852, 0.9366], ["O", 0.4769, 0.4574, 0.4653], ["O", 0.5094, 0.5152, 0.7613], ["O", 0.6282, 0.7124, 0.6372], ["O", 0.7533, 0.0566, 0.9602], ["Ga", 0.9421, 0.8232, 0.4884], ["O", 0.2949, 0.8745, 0.6741], ["Ga", 0.6154, 0.1028, 0.4936], ["O", 0.94, 0.4786, 0.9071], ["O", 0.092, 0.1827, 0.5205], ["Ga", 0.7377, 0.9904, 0.7035], ["O", 0.311, 0.4035, 0.8023], ["O", 0.8736, 0.205, 0.9024], ["Ga", 0.5788, 0.3441, 0.5902], ["O", 0.8624, 0.2975, 0.8176], ["O", 0.8625, 0.876, 0.9918], ["Ga", 0.6436, 0.5561, 0.6574], ["O", 0.5994, 0.9629, 0.6706], ["O", 0.3492, 0.6699, 0.6473], ["Ga", 0.8339, 0.3643, 0.9296], ["Ga", 0.4842, 0.8904, 0.5456], ["Ga", 0.2755, 0.999, 0.71], ["O", 0.9845, 0.42, 0.5627], ["O", 0.277, 0.6046, 0.958], ["Ga", 0.1296, 0.6062, 0.4968], ["Dy", 0.9006, 0.6659, 0.6749], ["Ga", 0.593, 0.4567, 0.8902], ["O", 0.0867, 0.2874, 0.696], ["O", 0.7303, 0.5937, 0.7035], ["O", 0.7558, 0.0647, 0.5151], ["O", 0.1733, 0.8417, 0.6105], ["O", 0.0402, 0.1508, 0.969], ["O", 0.7327, 0.2771, 0.5747], ["Ga", 0.1056, 0.4656, 0.9035], ["O", 0.2437, 0.345, 0.548], ["O", 0.3109, 0.2276, 0.4682], ["Ga", 0.3615, 0.7139, 0.5001], ["O", 0.8753, 0.3628, 0.4478], ["O", 0.3201, 0.8264, 0.5395], ["O", 0.8577, 0.2932, 0.7273], ["Ga", 0.7693, 0.3432, 0.7702], ["O", 0.985, 0.6955, 0.9512], ["Ga", 0.4479, 0.4887, 0.8135], ["Ga", 0.5855, 0.2384, 0.8234], ["Ga", 0.4303, 0.4321, 0.7215], ["Ga", 0.5988, 0.405, 0.4978], ["Ga", 0.5153, 0.1461, 0.7489], ["Ga", 0.894, 0.9947, 0.6322], ["Ga", 0.1628, 0.8095, 0.5569], ["Dy", 0.3149, 0.1693, 0.5274], ["O", 0.6268, 0.6292, 0.4414], ["O", 0.4825, 0.2266, 0.9508], ["O", 0.9994, 0.6802, 0.4757], ["O", 0.6822, 0.581, 0.8719], ["O", 0.6005, 0.656, 0.9875], ["O", 0.6969, 0.008, 0.5985], ["Ga", 0.9349, 0.8759, 0.8694], ["O", 0.2158, 0.0528, 0.5748], ["Ga", 0.9865, 0.4053, 0.8247]]}, "definitions": "The barrier for holes is the channel's valence edge less the insulator's, and that for electrons is the insulator's conduction edge less the channel's. By our own rule, the glass's valence edge passes over one filled level for every 20 anions, which in oxides usually puts it 0.2 to 0.7 eV under the highest, and with nitrogen can put it further. Its conduction edge passes over up to as many empty levels that are spread over fewer than ten atoms.", "run_times": ["r²SCAN and HSE06 on the channel's crystal in our DFT code (8 atoms): 227 s on 16 vCPUs (AMD EPYC).", "melt, quench and vibrations of the glass with PET-MAD, 6 runs (120 atoms): 1,575 to 2,671 s each on 4 vCPUs (AMD EPYC, Intel Xeon).", "r²SCAN relaxation of the glass in our DFT code, 6 runs (120 atoms): 193 to 624 s each on 16 vCPUs (AMD EPYC, Intel Xeon).", "levels of the glass in our DFT code, once with HSE06 and twice with dielectric-dependent PBE0, 6 runs (120 atoms): 369 to 720 s each on 16 vCPUs (AMD EPYC).", "melt and quench of the insulator on the channel with PET-MAD, 10 runs (249 atoms): 960 to 1,653 s each on 16 vCPUs (AMD EPYC, Intel Xeon).", "r²SCAN relaxation of the stack in our DFT code, 10 runs (249 atoms): 240 to 558 s each on 16 vCPUs (AMD EPYC, Intel Xeon)."]}